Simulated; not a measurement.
{"title": "A matched pair for the selective deposition of Mo: MoCl₅, with HCOOH as the inhibitor, on TiN(100) and on Al₂O₃", "precursor": "MoCl₅ [molybdenum pentachloride]", "inhibitor": "HCOOH [formic acid]", "co-reactant": "H₂ [hydrogen]", "series": ["Selective deposition: MoCl₅ [molybdenum pentachloride], after each inhibitor, on two surfaces. The first is bare TiN(100), and the second is amorphous Al₂O₃ with 7.2 OH per nm²"], "method": "Plane-wave PAW DFT, on periodic slabs. Learned potentials quenched any glass and proposed the poses and paths, and r²SCAN+rVV10 refined the lowest, so it gives the structures, bond lengths and charges. The other functionals' energies are single points on those structures, with hybrids only where the slab has a gap. A lower pose or path may exist, and only a few sorts of first reaction were searched. On a layer those were up to three sorts at what is left of the surface, and one attack on the inhibitor.", "known_errors": "Such calculations failed our test of whether they predict a measured selectivity. A kinetic rule, which we fixed beforehand, turned their energies into a call of growth on one surface, on the other, or with no selectivity. It was right for 22 of 50 published cases (44%), where always saying “no selectivity” is right for 25. Of the 25 selective cases it got 6 and had 3 backwards, and it called 9 of the other 25 selective. Where all the functionals agreed it was right for 19 of 38. On 24 further cases it got 11, as does that same guess. This tests the slabs, the energies and that rule together, and says nothing of any one energy's accuracy. The simpler comparisons of rates that are given here weren't tested themselves, and neither they nor the methods' agreement should be read as a forecast of whether or where a film grows. Each surface is one small, ideal patch, which is taken to stay as it is. A rate is that of the most reactive site that was found, however scarce, so a face with few such sites can seem as reactive as one with many. Steps, grain boundaries, dirt, later reactions, the precursor's decomposition in the gas and the growth of nuclei are left out, so a ratio of first steps' rates isn't a film's selectivity. This method's transition states missed our check against measurements: r²SCAN+rVV10 put 18 of 19, mostly of small molecules on silicon and metals, lower against the gas than experiments do, and was off by 0.38 eV on average (76% of their mean size, or 3.7 decades in a rate at 250 °C), and rev-vdW-DF2 by 0.30 eV (59%). A second check judged r²SCAN+rVV10's mean errors by pass marks that we fixed beforehand. Its measurements are mostly of small molecules, and its desorptions mostly of weakly bound ones, near 200 K. The 55 free-energy barriers to desorption from metals were 22% off, mostly too high, which passes, but is no better than guessing one value for all (rev-vdW-DF2 was 30% off, mostly too low, and misses). Without Au and Ag r²SCAN+rVV10's error is 32%, which would miss. The 31 on bare oxides and graphite were 18% off, which passes (rev-vdW-DF2 was 29% off, and misses). The 20 prefactors of desorption were 1.5 decades off, mostly too high, which only just passes, but is no better than guessing one value for all. The 16 free-energy barriers to a first reaction on metals were 26% off, mostly too low, which misses (rev-vdW-DF2 was 26% off, mostly too low, and misses). The 14 free-energy barriers to a layer's decomposition on metals were 51% off, mostly too high, which misses, and is no better than guessing one value for all (rev-vdW-DF2 was 50% off, and misses). The worst was four times too high, in a perfect layer that left its fragments no free site, and 3 more layers gave no value. The 10 chances that a precursor reacts at a collision were 4.2 decades off, too high in 8, which misses, and is no better than guessing one value for all (rev-vdW-DF2 was 4.0 decades off, too high in 8, and misses). About half of those references are our estimates from the dose that saturates a face, whereas the calculation is for its best site. The 12 chances that H₂ or CH₄ reacts at a collision with a metal were 1.6 decades off, too high in 12, which passes (rev-vdW-DF2 was 1.0 decades off, too high in 10, and passes). The 43 full layers' densities were 27% off, which misses. On metals the outcome was right for 42 of 43 molecules that react on heating, and 18 of 27 that leave whole, which misses. Another 5 of its slowest cases hadn't ended. No rate was checked for a precursor of Mo, Ru or Hf, on a native oxide, or for any precursor on a layer. The Al₂O₃ slab isn't in its lowest form. The values here count from the slab as it was prepared, unless they say otherwise.", "definitions": "Energies are electronic ones, in eV, with no zero-point term. A binding energy, a top and a reaction energy count from the surface and the molecule apart, and are negative where they lie lower. A reaction's top is its highest saddle, or what stands in for one, and its products may lie higher still. Its barrier is that top above the whole molecule's bound state, as it's given. No barrier was searched between that state and the gas or a path's start, so the desorption barrier is taken as the binding's size. A reaction's values are those of the site where its path was followed, and its product may lie lower at another. A table of the fastest reaction's rates takes each method's own fastest at each temperature. But on a layer each reaction's way in from the gas was followed too, and gives the top where it's the harder step. A layer's loss counts from the intact layer, with any co-reactant apart. It's that of one of the better-held molecules, so a weaker one may go sooner, and the last ones later. A method that has no value for it is given r²SCAN+rVV10's in the fates. Those and the uptakes are a freshly dosed layer's, before any co-reactant. A star marks what is bound to the surface, and ·H a molecule or ligand that has taken up a hydrogen.", "rates": {"about": "Rates are by transition-state theory, from each named method's energies on r²SCAN+rVV10's structures, with a value for each temperature. The spread is the range of the methods' logarithms. rev-vdW-DF2 and optB88-vdW are close kin, so their agreement shows little. Gases are ideal, with their translation, rigid rotation, symmetry number and spin. Calculated vibrations are r²SCAN+rVV10's harmonic ones, of the whole molecule and of the surface's light atoms that it engages. A small imaginary one counts as real, and any under 50 cm⁻¹ is raised to that. Vibrations from the clean face are r²SCAN+rVV10's harmonic ones for the same sort of state without the inhibitor, so they leave out any entropy that crowding takes. Estimated vibrations come from a rule of ours, which turns a gas's rigid motions into soft vibrations and is fitted to calculated ones, so their prefactors are only typical ones. On 919 calculated states, most of them outside that fit, it misses the free energy's thermal part by 12% on average (about 13-fold in a rate at 280 °C), and by far more with bulky ligands, so it's shifted to match a like calculated state where there is one. Every site is taken to cover 0.2 nm², to match the calculated one, to ignore its neighbours and to trap each molecule that strikes it while it's empty. Desorption follows from that by detailed balance. “At once” marks a constant over kT/h, about 10¹³ s⁻¹, where this theory fails and no spread is given. A reaction's rate is how fast an unreacted site is converted for good, if that were its only reaction. A product can fall back until its by-product leaves, or until a further step uses it up, which is assumed to take a second. Only the time that a site spends unreacted is counted, so a rate can exceed that step's. A reaction with no barrier, whose product lies below the bound molecule, is taken straight from the gas, with no wait as that molecule, so its rate is an upper limit. A layer's group that leaves as a molecule counts as lost only once it's in the gas. An H atom that splits off an arriving molecule on a metal is assumed not to return. The rate includes the wait for a molecule, so it can't exceed the collisions, and methods that all reach that limit may still differ on the barrier. Tunnelling, other conformers and a weakly bound molecule's free gliding are left out, so the spread isn't the whole error. These are single steps on an ideal face, and not rates of growth.", "celsius": [250, 400, 550], "pressures_Pa": {"precursor": 10, "inhibitor": 100, "co-reactant": 100}}, "surfaces": {"TiN(100)": {"is": "bare TiN(100)", "work_function_eV": {"r²SCAN+rVV10": 2.79}}, "Al₂O₃": {"is": "amorphous Al₂O₃ with 7.2 OH per nm²", "note": "This is one patch of 1.1 nm² of one glass, whose sites differ from each other and from other patches'.", "its_form_here": "These are the values of another form of the surface, 0.15 eV below the prepared one in r²SCAN+rVV10, to which it relaxed once a molecule was taken off.", "slab's_band_edges_from_the_vacuum_eV": {"r²SCAN+rVV10": {"highest_filled": -6.02, "lowest_empty": -1.62}, "HSE06-D3(BJ)": {"highest_filled": -6.81, "lowest_empty": -1.44}}}}, "precursor_on_the_clean_surfaces": {"TiN(100)": {"whole_molecule": {"held_by": "4 bonds between its Cl and the face's Ti and 1 bond between its Mo and the face's N", "shortest_distances_Å": {"its Cl to the face's Ti": 2.42, "its Mo to the face's N": 2.23}, "its_most_stretched_bond": "Mo–Cl, by 10%", "bader_charge_of_the_bound_molecule_e": -1.43, "binding_energy_eV": {"r²SCAN+rVV10": -6.57, "rev-vdW-DF2": -5.69, "optB88-vdW": -5.89, "spread": "0.88 eV (13%)"}, "vibrations": "calculated", "desorption": {"log10_prefactor_per_second_at_400_C": 18.9, "log10_rate_constant_per_second": {"r²SCAN+rVV10": [-43.1, -29.3, -20.5], "rev-vdW-DF2": [-34.6, -22.7, -15.1], "optB88-vdW": [-36.6, -24.2, -16.4], "spread": [8.5, 6.6, 5.4]}}}, "fastest_reaction_by_r²SCAN+rVV10_at_400_C": {"equation": "MoCl₅ → MoCl₄* + Cl*", "doubts": ["Some of these results are doubtful; see the notes after them."], "sort": "scission of its Mo–Cl bond", "lengths_at_its_top_Å": {"Mo–Cl, parting": 3.46}, "bader_charge_of_the_gas's_atoms_at_its_end_e": -1.78, "reaction_energy_eV": {"r²SCAN+rVV10": -6.79, "rev-vdW-DF2": -5.97, "optB88-vdW": -6.19, "spread": "0.82 eV (12%)"}, "vibrations": "calculated", "log10_prefactor_per_second_at_400_C": 12.8, "notes_on_the_results": {"doubts": ["By r²SCAN+rVV10 at 400 °C its product mostly falls back, so its rate rests on the assumed further step, and would be higher if that is quicker."]}}}}, "inhibitor_on_the_clean_surfaces": {"TiN(100)": {"whole_molecule": {"held_by": "1 bond between its O and the face's Ti and 1 hydrogen bond between its H and the face's N", "shortest_distances_Å": {"its O to the face's Ti": 2.18, "its H to the face's N": 1.5}, "its_most_stretched_bond": "O–H, by 12%", "bader_charge_of_the_bound_molecule_e": -0.13, "binding_energy_eV": {"r²SCAN+rVV10": -1.17, "rev-vdW-DF2": -1.0, "optB88-vdW": -1.07, "spread": "0.17 eV (15%)"}, "vibrations": "calculated", "desorption": {"log10_prefactor_per_second_at_400_C": 16.9, "log10_rate_constant_per_second": {"r²SCAN+rVV10": [6.1, 8.5, 10.0], "rev-vdW-DF2": [7.7, 9.8, 11.0], "optB88-vdW": [7.1, 9.3, 10.7], "spread": [1.6, 1.3, 1.0]}}}, "fastest_reaction_by_r²SCAN+rVV10_at_400_C": {"equation": "HCOOH → O₂CH* + H*, by O–H scission, with the H going to the face's N", "doubts": ["Some of these results are doubtful; see the notes after them."], "sort": "scission of its O–H bond at the face's N", "lengths_at_its_top_Å": {"O–H, parting": 1.12, "H–N, forming": 1.43}, "bader_charge_of_the_gas's_atoms_at_its_end_e": -0.42, "reaction_energy_eV": {"r²SCAN+rVV10": -1.89, "rev-vdW-DF2": -1.58, "optB88-vdW": -1.7, "spread": "0.31 eV (16%)"}, "vibrations": "calculated", "log10_prefactor_per_second_at_400_C": 12.8, "notes_on_the_results": {"doubts": ["By r²SCAN+rVV10 at 400 °C its H could return within a second, so its rate holds only if that H is carried off."]}}, "other_reactions": [{"equation": "HCOOH → CHO₂* + H*, by C–H scission, on the face's metal atoms", "doubts": ["Some of these results are doubtful; see the notes after them."], "r²SCAN+rVV10": {"reaction_energy_eV": -0.68}, "notes_on_the_results": {"doubts": ["Its top has no imaginary vibration among the atoms that were moved, so it's very flat, or needs more of the face to move.", "Its reaction energy is that of a lower form of the product, to which no way was calculated."]}}]}, "Al₂O₃": {"cell": "1.11 nm², 111 atoms before the gas, 1×1 k-points and 540 eV", "doubts": ["Some of these results are doubtful; see the notes after them."], "whole_molecule": {"held_by": "1 hydrogen bond between its H and the face's O and 1 hydrogen bond between its O and the face's H", "shortest_distances_Å": {"its H to the face's O": 1.36, "its O to the face's H": 1.62}, "its_most_stretched_bond": "O–H, by 12%", "bader_charge_of_the_bound_molecule_e": -0.06, "binding_energy_eV": {"r²SCAN+rVV10": -1.32, "rev-vdW-DF2": -1.15, "optB88-vdW": -1.24, "HSE06-D3(BJ)": -1.27, "ωB97M-V": -1.23, "spread": "0.17 eV (13%)"}, "vibrations": "calculated", "desorption": {"log10_prefactor_per_second_at_400_C": 17.4, "log10_rate_constant_per_second": {"r²SCAN+rVV10": [5.5, 8.2, 9.8], "rev-vdW-DF2": [7.1, 9.4, 10.8], "optB88-vdW": [6.2, 8.7, 10.3], "HSE06-D3(BJ)": [6.0, 8.6, 10.1], "ωB97M-V": [6.3, 8.8, 10.4], "spread": [1.6, 1.2, 1.0]}}}, "fastest_reaction_by_r²SCAN+rVV10_at_400_C": {"equation": "OH* + HCOOH → O₂CH* + H₂O", "sort": "condensation of its O–H with the face's O–H group", "lengths_at_its_top_Å": {"O–H, parting": 1.85, "H–O, forming": 0.98, "Al–O, forming": 2.47}, "reaction_energy_with_the_by_product_in_the_gas_eV": {"r²SCAN+rVV10": -0.17, "rev-vdW-DF2": -0.03, "optB88-vdW": -0.09, "HSE06-D3(BJ)": -0.13, "ωB97M-V": -0.17, "spread": "0.14 eV (82%)"}, "the_same_with_the_product_settled_to_a_lower_form_which_the_rates_do_not_use_eV": {"r²SCAN+rVV10": -0.77, "rev-vdW-DF2": -0.61, "optB88-vdW": -0.68, "HSE06-D3(BJ)": -0.71, "ωB97M-V": -0.83, "spread": "0.22 eV (29%)"}, "desorption_barrier_of_the_by_product_eV": {"r²SCAN+rVV10": 1.17, "rev-vdW-DF2": 1.08, "optB88-vdW": 1.13, "HSE06-D3(BJ)": 1.04, "ωB97M-V": 1.12, "spread": "0.13 eV (11%)"}, "vibrations": "calculated", "log10_prefactor_per_second_at_400_C": 12.1}, "other_reactions": [{"equation": "HCOOH → CHO₂* + H*", "r²SCAN+rVV10": {"reaction_energy_eV": -1.43}, "notes_on_the_results": {"doubts": ["No barrier was found.", "At 400 °C its product mostly falls back."]}}, {"equation": "HCOOH → O₂CH* + H*, by O–H scission", "doubts": ["Some of these results are doubtful; see the notes after them."], "r²SCAN+rVV10": {"reaction_energy_eV": -1.5}, "notes_on_the_results": {"doubts": ["At 400 °C its product mostly falls back.", "Its reaction energy is that of a lower form of the product, to which no way was calculated."]}}], "notes_on_the_results": {"doubts": ["One of the face's protons moved to, or well towards, another atom under the bound molecule. The binding includes that, and no barrier to it was searched for."]}}}, "inhibitor_layers": {"TiN(100)": {"form": "a layer of CHO₂ from HCOOH, held by O–Ti bonds (HCOOH → CHO₂* + ½ H₂)", "doubts": ["Some of these results are doubtful; see the notes after them."], "molecules_in_the_cell": 10, "molecules_per_nm2": 5.6, "height_Å": 3.7, "bonds_to_the_face": {"O–Ti": {"for_each_molecule": 2.0, "mean_Å": 2.06}}, "share_of_the_face_hidden_from_above": 0.81, "widest_opening_from_above_Å": 1.7, "widest_opening_with_one_missing_Å": 2.9, "energy_of_adding_the_first_eV": {"r²SCAN+rVV10": -2.55, "rev-vdW-DF2": -2.24, "optB88-vdW": -2.39, "spread": "0.31 eV (12%)"}, "loss_by_heat": {"equation": "CHO₂* → H* + CO₂", "doubts": ["Some of these results are doubtful; see the notes after them."], "note": "In r²SCAN+rVV10 its top is crossed far faster than this, and the rate is set by the escape of what leaves.", "reaction_energy_with_the_by_product_adsorbed_eV": {"r²SCAN+rVV10": 2.14, "rev-vdW-DF2": 2.05, "optB88-vdW": 2.04, "spread": "0.10 eV (5%)"}, "reaction_energy_with_the_by_product_in_the_gas_eV": {"r²SCAN+rVV10": 2.91, "rev-vdW-DF2": 2.7, "optB88-vdW": 2.79, "spread": "0.21 eV (7%)"}, "vibrations": "calculated", "log10_rate_per_molecule_per_second": {"r²SCAN+rVV10": [-9.2, -3.4, 0.3], "rev-vdW-DF2": [-7.1, -1.8, 1.6], "optB88-vdW": [-8.0, -2.4, 1.1], "spread": [2.1, 1.6, 1.3]}, "notes_on_the_results": {"doubts": ["A stretch of its way has no located saddle, and a higher one may lie there."]}}, "loss_by_H₂": {"equation": "CHO₂* + H₂ → HCOOH + H*", "doubts": ["Some of these results are doubtful; see the notes after them."], "note": "In r²SCAN+rVV10 its top is crossed far faster than this, and the rate is set by the escape of what leaves.", "reaction_energy_with_the_by_product_adsorbed_eV": {"r²SCAN+rVV10": 1.64, "rev-vdW-DF2": 1.64, "optB88-vdW": 1.67, "spread": "0.03 eV (2%)"}, "reaction_energy_with_the_by_product_in_the_gas_eV": {"r²SCAN+rVV10": 2.87, "rev-vdW-DF2": 2.7, "optB88-vdW": 2.84, "spread": "0.17 eV (6%)"}, "vibrations": "calculated", "log10_rate_per_molecule_per_second": {"r²SCAN+rVV10": [-19.3, -13.1, -9.3], "rev-vdW-DF2": [-17.7, -11.9, -8.6], "optB88-vdW": [-19.0, -12.9, -9.2], "spread": [1.6, 1.2, 0.7]}, "notes_on_the_results": {"doubts": ["A stretch of its way has no located saddle, and a higher one may lie there."]}}, "notes_on_the_results": {"doubts": ["The program warned of the cell with 1 molecule (density in vacuum).", "The program warned of the cell with 2 molecules (density in vacuum).", "The program warned of the cell with 3 molecules (density in vacuum).", "The program warned of the cell with 4 molecules (density in vacuum).", "The program warned of the cell with 6 molecules (density in vacuum).", "The program warned of the cell with 7 molecules (density in vacuum).", "The program warned of the cell with 8 molecules (density in vacuum).", "The program warned of the cell with 9 molecules (density in vacuum).", "The program warned of the cell with 10 molecules (density in vacuum).", "The program warned of the cell with 11 molecules (density in vacuum).", "The program warned of the layer with a hole (density in vacuum)."]}}, "Al₂O₃": {"form": "a layer of CHO₂ from HCOOH, held by O–Al bonds, in place of some of the face's OH (HCOOH + OH* → CHO₂* + H₂O)", "doubts": ["Some of these results are doubtful; see the notes after them."], "molecules_in_the_cell": 5, "molecules_per_nm2": 4.5, "height_Å": 1.5, "bonds_to_the_face": {"O–Al": {"for_each_molecule": 1.8, "mean_Å": 1.92}, "C–Al": {"for_each_molecule": 0.2, "mean_Å": 2.37}}, "hydrogen_bonds": {"the face's O–H to its O": {"for_each_molecule": 0.4, "mean_Å": 1.83}}, "share_of_the_face_hidden_from_above": 0.6, "widest_opening_from_above_Å": 4.2, "face's_protons_left_in_the_cell": {"O–H": 3}, "energy_of_adding_the_first_eV": {"r²SCAN+rVV10": -0.77, "rev-vdW-DF2": -0.61, "optB88-vdW": -0.68, "HSE06-D3(BJ)": -0.71, "ωB97M-V": -0.83, "spread": "0.22 eV (29%)"}, "loss_by_heat": {"equation": "CHO₂* + H* → HCOOH", "doubts": ["Some of these results are doubtful; see the notes after them."], "reaction_energy_with_the_by_product_in_the_gas_eV": {"r²SCAN+rVV10": 1.51, "rev-vdW-DF2": 1.29, "optB88-vdW": 1.38, "HSE06-D3(BJ)": 1.46, "ωB97M-V": 1.46, "spread": "0.22 eV (15%)"}, "vibrations": "calculated", "log10_rate_per_molecule_per_second": {"rev-vdW-DF2": [5.4, 7.4, 8.7], "optB88-vdW": [5.0, 7.2, 8.5], "HSE06-D3(BJ)": [4.3, 6.7, 8.1], "ωB97M-V": [4.1, 6.4, 7.8]}, "notes_on_the_results": {"doubts": ["The layer is crowded, in that its weakest molecule gains 0.6 eV less than a lone one in r²SCAN+rVV10. Any one molecule's loss can relieve that, so a fast loss may only thin the layer."]}}, "loss_by_H₂": {"equation": "CHO₂* + H₂ → HCOOH + H*", "doubts": ["Some of these results are doubtful; see the notes after them."], "note": "In r²SCAN+rVV10 its top is crossed far faster than this, and the rate is set by the escape of what leaves.", "reaction_energy_with_the_by_product_adsorbed_eV": {"rev-vdW-DF2": 1.2, "optB88-vdW": 1.21, "HSE06-D3(BJ)": 1.09, "ωB97M-V": 1.29}, "reaction_energy_with_the_by_product_in_the_gas_eV": {"rev-vdW-DF2": 2.13, "optB88-vdW": 2.25, "HSE06-D3(BJ)": 2.05, "ωB97M-V": 2.19}, "vibrations": "calculated", "log10_rate_per_molecule_per_second": {"rev-vdW-DF2": [-12.4, -7.8, -5.1], "optB88-vdW": [-13.6, -8.7, -5.7], "HSE06-D3(BJ)": [-11.6, -7.2], "ωB97M-V": [-13.0, -8.4, -5.9]}, "notes_on_the_results": {"doubts": ["The layer is crowded, in that its weakest molecule gains 0.6 eV less than a lone one in r²SCAN+rVV10. Any one molecule's loss can relieve that, so a fast loss may only thin the layer."]}}, "notes_on_the_results": {"doubts": ["Its first molecule's energy is -0.77 eV in r²SCAN+rVV10, where the separate calculation of its reactions on the clean face gave -0.17, at another site or in another pose or cell."]}}}, "precursor_on_a_full_layer": {"TiN(100)": {"note": "These take the layer as given, though r²SCAN+rVV10 doesn't show it to stay at 550 °C.", "cell": "1.78 nm², with 200 atoms in the slab and its layer, 2×2 k-points and a cutoff of 540 eV", "doubts": ["Some of these results are doubtful; see the notes after them."], "whole_molecule": {"held_by": "the charge that it has traded with the surface, with no bond or hydrogen bond, going by distances", "shortest_distances_Å": {"its Cl to an inhibitor's H": 2.48}, "height_of_its_Mo_above_the_undisturbed_layer's_highest_heavy_atom_Å": 3.3, "bader_charge_of_the_bound_molecule_e": -0.75, "binding_energy_eV": {"r²SCAN+rVV10": -1.57, "rev-vdW-DF2": -1.12, "optB88-vdW": -1.35, "spread": "0.45 eV (29%)"}, "vibrations": "estimated", "desorption": {"log10_prefactor_per_second_at_400_C": 16.8, "log10_rate_constant_per_second": {"r²SCAN+rVV10": [3.0, 6.1, 8.1], "rev-vdW-DF2": [7.5, 9.6, 10.9], "optB88-vdW": [5.2, 7.9, 9.5], "spread": [4.5, 3.5, 2.8]}}}, "other_reactions": [{"equation": "MoCl₅ → MoCl₄* + Cl*", "doubts": ["Some of these results are doubtful; see the notes after them."], "notes_on_the_results": {"doubts": ["It rises to its products, with no saddle.", "At 400 °C its product mostly falls back.", "Its product is a neutral MoCl₄ with no bond to the face or the layer, which could desorb. That wasn't calculated, so its rate isn't that of anything's staying, and leaves out any escape before that product falls back."]}}], "notes_on_the_results": {"doubts": ["The bound precursor is partly or wholly an ion, with no bond to the face or the layer. Such ions repel, so this binding holds only for about one to a cell, and doesn't show that they would fill the sites. No hybrid checked that transfer of charge, which semilocal functionals tend to overstate."]}}, "Al₂O₃": {"note": "These take the layer as given, though r²SCAN+rVV10 doesn't show it to stay at 250 or 400 or 550 °C.", "cell": "1.11 nm², with 121 atoms in the slab and its layer, 1×1 k-points and a cutoff of 540 eV", "doubts": ["Some of these results are doubtful; see the notes after them."], "not_searched": ["The products of scission of its Mo–Cl bond didn't keep their bonds as DFT relaxed them."], "whole_molecule": {"held_by": "bonding of its Mo to an inhibitor's O", "shortest_distances_Å": {"its Mo to an inhibitor's O": 2.13}, "height_of_its_Mo_above_the_undisturbed_layer's_highest_heavy_atom_Å": 1.0, "bader_charge_of_the_bound_molecule_e": -0.14, "binding_energy_eV": {"r²SCAN+rVV10": -1.36, "rev-vdW-DF2": -1.2, "optB88-vdW": -1.47, "HSE06-D3(BJ)": -1.48, "spread": "0.28 eV (21%)"}, "vibrations": "estimated", "desorption": {"log10_prefactor_per_second_at_400_C": 18.5, "log10_rate_constant_per_second": {"r²SCAN+rVV10": [5.8, 8.6, 10.4], "rev-vdW-DF2": [7.3, 9.9, 11.4], "optB88-vdW": [7.8, 9.7], "HSE06-D3(BJ)": [7.8, 9.7]}}}, "fastest_reaction_by_r²SCAN+rVV10_at_400_C": {"equation": "O–H* + MoCl₅ → O–MoCl₄* + HCl", "doubts": ["Some of these results are doubtful; see the notes after them."], "sort": "exchange of its Cl with the face's O–H", "lengths_at_its_top_Å": {"O–H, parting": 1.62, "H–Cl, forming": 1.33, "Mo–O, forming": 1.9}, "reaction_energy_with_the_by_product_in_the_gas_eV": {"r²SCAN+rVV10": 0.16, "rev-vdW-DF2": 0.44, "optB88-vdW": 0.2, "HSE06-D3(BJ)": 0.02, "spread": "0.42 eV (262%)"}, "desorption_barrier_of_the_by_product_eV": {"r²SCAN+rVV10": 0.38, "rev-vdW-DF2": 0.34, "optB88-vdW": 0.42, "HSE06-D3(BJ)": 0.39, "spread": "0.08 eV (21%)"}, "vibrations": "calculated and from the clean face and estimated", "log10_prefactor_per_second_at_400_C": 13.2, "notes_on_the_results": {"doubts": ["Its saddle wasn't followed down to the reactants and the products.", "The search moved inhibitors by up to 2.1 Å across the face, and the energies include that. No barrier to those moves was calculated, so the layer may block more than this shows.", "Other bonds changed too, or an inhibitor was pushed up, and the energies include that."]}}, "other_reactions": [{"equation": "[CHO₂]* + MoCl₅ → Cl* + [CHO₂]MoCl₄*, where the inhibitor's group is in square brackets", "doubts": ["Some of these results are doubtful; see the notes after them."], "notes_on_the_results": {"doubts": ["At 400 °C its product mostly falls back.", "Its saddle wasn't followed down to the reactants and the products."]}}], "notes_on_the_results": {"doubts": ["D3's coefficients for Mo switch near these structures, by a step of about 0.10 eV for each such atom, so HSE06-D3(BJ)'s values are less sure."]}}}, "precursor_on_a_layer_with_one_molecule_missing": {"TiN(100)": {"note": "These take the layer as given, though r²SCAN+rVV10 doesn't show it to stay at 550 °C.", "cell": "1.78 nm², with 196 atoms in the slab and its layer, 2×2 k-points and a cutoff of 540 eV", "whole_molecule": {"held_by": "bonding of its Cl to the face's Ti", "shortest_distances_Å": {"its Cl to the face's Ti": 2.43}, "height_of_its_Mo_above_the_undisturbed_layer's_highest_heavy_atom_Å": 1.6, "bader_charge_of_the_bound_molecule_e": -1.19, "binding_energy_eV": {"r²SCAN+rVV10": -2.97, "rev-vdW-DF2": -2.09, "optB88-vdW": -2.43, "spread": "0.88 eV (30%)"}, "vibrations": "estimated", "desorption": {"log10_prefactor_per_second_at_400_C": 19.3, "log10_rate_constant_per_second": {"r²SCAN+rVV10": [-8.5, -2.3, 1.6], "rev-vdW-DF2": [-0.1, 4.3, 7.0], "optB88-vdW": [-3.3, 1.7, 4.9], "spread": [8.4, 6.6, 5.4]}}}, "reactions": "No further reaction was searched, since in the learned potential the precursor reacts freely with the face itself. The products of scission of its Mo–Cl bond didn't keep their bonds as DFT relaxed them."}, "Al₂O₃": {"note": "These take the layer as given, though r²SCAN+rVV10 doesn't show it to stay at 250 or 400 or 550 °C.", "cell": "1.11 nm², with 119 atoms in the slab and its layer, 1×1 k-points and a cutoff of 540 eV", "doubts": ["Some of these results are doubtful; see the notes after them."], "whole_molecule": {"held_by": "bonding of its Mo to an inhibitor's O and bonding of its Cl to the face's Al", "shortest_distances_Å": {"its Cl to the face's Al": 2.57, "its Mo to an inhibitor's O": 2.08}, "height_of_its_Mo_above_the_undisturbed_layer's_highest_heavy_atom_Å": 0.8, "bader_charge_of_the_bound_molecule_e": -0.17, "binding_energy_eV": {"r²SCAN+rVV10": -1.51, "rev-vdW-DF2": -1.3, "optB88-vdW": -1.56, "HSE06-D3(BJ)": -1.59, "spread": "0.29 eV (19%)"}, "vibrations": "estimated", "desorption": {"log10_prefactor_per_second_at_400_C": 17.5, "log10_rate_constant_per_second": {"r²SCAN+rVV10": [2.9, 6.2, 8.3], "rev-vdW-DF2": [4.9, 7.8, 9.5], "optB88-vdW": [2.4, 5.8, 7.9], "HSE06-D3(BJ)": [2.1, 5.6, 7.7], "spread": [2.8, 2.2, 1.8]}}}, "fastest_reaction_by_r²SCAN+rVV10_at_400_C": {"equation": "O–H* + MoCl₅ → O–MoCl₄* + HCl", "doubts": ["Some of these results are doubtful; see the notes after them."], "sort": "exchange of its Cl with the face's O–H", "lengths_at_its_top_Å": {"O–H, parting": 1.31, "H–Cl, forming": 1.49, "Mo–O, forming": 1.95}, "reaction_energy_with_the_by_product_in_the_gas_eV": {"r²SCAN+rVV10": -0.32, "rev-vdW-DF2": -0.14, "optB88-vdW": -0.36, "HSE06-D3(BJ)": -0.51, "spread": "0.37 eV (116%)"}, "desorption_barrier_of_the_by_product_eV": {"r²SCAN+rVV10": 0.48, "rev-vdW-DF2": 0.45, "optB88-vdW": 0.49, "HSE06-D3(BJ)": 0.51, "spread": "0.06 eV (12%)"}, "vibrations": "calculated and from the clean face and estimated", "log10_prefactor_per_second_at_400_C": 13.2, "notes_on_the_results": {"doubts": ["The search took the layer to a lower form. Relaxed alone in r²SCAN+rVV10, it lies 0.06 eV lower for the products on the surface and 0.06 eV lower for the surface without what leaves, and those energies count from it. No barrier to the layer's change was calculated."]}}, "other_reactions": [{"equation": "[CHO₂]* + MoCl₅ → Cl* + [CHO₂]MoCl₄*, where the inhibitor's group is in square brackets", "doubts": ["Some of these results are doubtful; see the notes after them."], "r²SCAN+rVV10": {"reaction_energy_eV": -0.35}, "notes_on_the_results": {"doubts": ["At 400 °C its product mostly falls back.", "Other bonds changed too, or an inhibitor was pushed up, and the energies include that."]}}], "notes_on_the_results": {"doubts": ["D3's coefficients for Mo switch near these structures, by a step of about 0.10 eV for each such atom, so HSE06-D3(BJ)'s values are less sure."]}}}, "comparison": {"about": "These are calculated steps on ideal slabs, and no forecast of whether or where a film grows, even where the methods agree. A rule that we built on such steps called 22 of 50 published cases of selective deposition rightly (44%), where always saying “no selectivity” gets 25. What follows comes from the same states as the rates above. The precursor's uptake is how often an empty site gains it for at least a second. Where the bound molecule stays that long, every collision is assumed to count, less any that a calculated saddle before that state turns back. Otherwise it's the collisions times the chance of its likeliest reaction that leaves its central atom there. It has a range where a product can fall back or carry that atom off, or where the whole molecule, if it ignored its neighbours, would fill most sites but leaves within a second, as the further step that uses that state up takes a second or no time. Where r²SCAN+rVV10 has a by-product leave within that second, its calculated exit is the further step, and gives no range. By our own criterion the inhibitor stays where a lone molecule takes the layer's form within 100 s at 100 Pa, and then can't return to the gas within a second. A form that loses an H to a metal, or an acidic one to a bare metallic nitride's N or a metal's adsorbed O (whose hop to the metal is assumed), stays instead unless it's over 0.2 eV uphill in free energy, with that H adsorbed or gone as H₂ at 0.1 Pa, and always where we lack the H's energy. The layer is then taken to be complete, unless heat removes one of its molecules, or takes one over the top of a scission on a metal (other than a β hydrogen's), within a second, which may only thin it, and the precursor then has no rate. Nor has it where a form that wouldn't last crosses such a top, or loses one of two fragments other than H, sooner than it returns to the gas. Otherwise, where no form stays the surface is taken to be clean, though a few molecules may still break there, and where only another form does, whose layer wasn't calculated, the precursor has no rate. A layer is full by our own cut-off on what a further molecule gains, and a missing molecule's site is as it was before the inhibitor came. Further bonds, cross-links and reactions of a molecule's leftover ligands are left out, and only a few sorts of loss were searched. A form that has given off a by-product is assumed not to return, though on a hydroxylated oxide it might, by taking a neighbouring OH's proton.", "the_inhibitor's_fate": {"TiN(100)": {"r²SCAN+rVV10": ["stays", "stays", "thins or decomposes"], "rev-vdW-DF2": ["stays", "stays", "thins or decomposes"], "optB88-vdW": ["stays", "stays", "thins or decomposes"]}, "Al₂O₃": {"r²SCAN+rVV10": ["thins or decomposes", "thins or decomposes", "thins or decomposes"], "rev-vdW-DF2": ["thins or decomposes", "thins or decomposes", "thins or decomposes"], "optB88-vdW": ["thins or decomposes", "thins or decomposes", "thins or decomposes"], "HSE06-D3(BJ)": ["thins or decomposes", "thins or decomposes", "thins or decomposes"], "ωB97M-V": ["thins or decomposes", "thins or decomposes", "thins or decomposes"]}}, "log10_of_the_precursor's_uptake_on_TiN(100)_over_that_on_Al₂O₃": {"without the inhibitor": {"r²SCAN+rVV10": [0.0, 0.0, 0.0], "rev-vdW-DF2": [0.0, 0.0, 0.0], "optB88-vdW": [0.0, 0.0, 0.0], "spread": [0.0, 0.0, 0.0]}}, "at_400_C": {"without the inhibitor": "By r²SCAN+rVV10, on TiN(100) the precursor binds by 6.6 eV and stays, and is assumed to be taken up at every collision, which is an upper limit, as any barrier on its way in is left out. On Al₂O₃ the precursor is taken up by reacting (O–H* + MoCl₅ → O–MoCl₄* + HCl), at about 10^4 s⁻¹. On Al₂O₃ part of that reaction's way has no calculated top, so the rate may be too high. Its calculated uptake is within tenfold on the two by all 3 methods. It's over 1 s⁻¹ on both by all 3 methods."}}}